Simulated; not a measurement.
{"material": "amorphous SiO₂/largely crystalline HfO₂ with an oxide layer of 50% Mg and 50% W, at 3.6×10¹⁴ cations/cm²", "family": "thinner and thicker dipole layers between amorphous silica and largely crystalline hafnia", "design": {"dopant": "Mg", "codopant": "W", "share": 50, "cations": 4}, "added_cations_1e14_per_cm2": {"Mg": 1.81, "W": 1.81}, "method": "Learned potentials made this structure. NEP89 quenched the two films, and PET-MAD relaxed them, and then, with every mass set to 25 u, melted the middle of the stack at 5000 K, held it at 3200 K for 4.5 ps, cooled it to 1400 K in 9 ps and then to 100 K, and relaxed it. r²SCAN at 500 eV (PAW, Γ point, dipole correction) then relaxed it for up to 12 steps, towards 0.12 eV/Å. Atoms tagged 0 stayed where the potentials put them, and those tagged 2 moved as one body. The undoped stacks' and crystalline oxides' values were calculated beforehand in the DFT code, with the same PAW files. A threshold shift is the vacuum step of a blank, which is the same stack with a layer of HfO₂, less this stack's. The blank's layer has as many cations as this one. What HSE06 adds to the blank is taken from a blank with eight. No cell was tested for whether bonds still join the silica to the hafnia.", "check_against_measurements": "At this dose the method failed its check. With La, Al and Y, mean shifts from the blank were 0.165 V off, where predicting no shift gives 0.166, though the three came out in the measured order. From the stack with no layer, which wasn't the check's zero, they were 0.05 V off. The measured values were interpolated or scaled from other doses, and the other elements and quantities are unchecked at this one. Measured with Mg alone, in other stacks: −0.2 V (Ritzenthaler et al., ICICDT 2015) and −0.5 V (Sato et al., VLSI Symposium 2008), both at unknown doses. No measured shift was compared for W.", "limits": "There is no silicon channel, gate metal or fixed charge, and the layer was put at the interface by hand. The potentials have no explicit long-range electrostatics. PET-MAD's energies favour large dipoles more than r²SCAN's do, so it probably exaggerates differences between layers. The slab's free faces can set its gap. The melt's height is fixed by an assumed volume for each oxide, which the added thickness mostly repeats.", "note": "This is one small glass. Its step scatters from glass to glass by 0.6 to 1.2 V, depending on the layer, so only the mean of many is a prediction. A state's shares are as the DFT code divides it among the atoms, and another division would give other shares.", "zero_of_the_shifts": "The blank only adds HfO₂ to HfO₂, which should shift nothing, yet its vacuum step lies 0.21 ± 0.05 V from that of the stack with no layer, for an unknown cause. So the zero of these shifts is unsure by about that much, and those from the blank were mostly more negative than the measured ones.", "threshold_shift_of_all_cells_V": {"mean": -0.209, "standard_error": 0.069, "cells": 128, "mean_from_the_stack_with_no_layer": 0.004}, "r2SCAN": {"vacuum_step_hafnia_less_silica_eV": -1.526, "slab_gap_eV": 2.897, "highest_filled_state_shares": {"O": 0.95, "Si": 0.04, "Hf": 0.0, "Mg": 0.02, "W": 0.0}, "lowest_empty_state_shares": {"O": 0.38, "Si": 0.01, "Hf": 0.08, "Mg": 0.0, "W": 0.53}, "threshold_shift_V": -0.142, "largest_force_left_eV_per_angstrom": 0.377, "dopants": {"Mg": {"effective_coordination_number": 3.84, "oxygen_bond_angstrom": 2.019, "share_of_its_oxygens_on_Si": 0.62, "share_of_its_oxygens_on_Hf": 0.5}, "W": {"effective_coordination_number": 5.26, "oxygen_bond_angstrom": 1.876, "share_of_its_oxygens_on_Si": 0.18, "share_of_its_oxygens_on_Hf": 0.82}}, "Si_O_Si_bridges": 44, "oxygens_on_one_Si": 8, "O_O_bonds": 0}, "structure_from_the_learned_potentials": {"cell_angstrom": [10.5, 10.5, 28.0], "elements": "O O O Si O O Si O O Si Si Si O O Si Si O Si O Si O Si Si Si O O Si O Si O O O Si Si O O Si O O Si O O Si O O O O O O O O O O Si O Si Si O O Si O O O O O O O O Si O O O O O O O Hf Hf Hf Hf Hf Hf O Hf O Hf O O O O Hf O Hf O O O Hf O O Hf O O O O O O Hf Hf O O O O Hf Hf O O O O O O O O O O Hf O O O O O Hf Hf Hf Hf O Hf O Hf O O O O O Hf O O Mg O W O O O O W Mg O", "tags": "100100001000001110111101111100100010100001000010111100110001100001110101211222212111111212221122221122111111212121212111212221212211222212121221111111111111", "positions_angstrom": [[1.087, 0.235, 12.964], [1.394, 6.51, 7.471], [8.62, 4.161, 5.214], [10.197, 7.455, 11.031], [8.257, 10.079, 8.753], [5.277, 7.773, 5.685], [3.845, 8.242, 6.253], [9.301, 0.424, 6.652], [5.316, 8.325, 10.216], [4.896, 7.31, 8.964], [1.675, 0.043, 8.839], [8.517, 4.153, 8.342], [9.757, 8.275, 7.385], [2.667, 0.768, 7.802], [8.594, 9.934, 10.363], [5.001, 0.69, 13.314], [5.641, 1.862, 12.38], [6.628, 7.547, 6.539], [4.247, 6.02, 9.714], [2.292, 0.081, 14.003], [4.106, 1.98, 10.018], [6.136, 6.401, 12.73], [4.367, 3.67, 6.256], [6.037, 9.043, 11.492], [9.732, 0.36, 11.031], [9.621, 6.057, 11.717], [8.432, 5.017, 11.339], [0.788, 8.092, 11.938], [2.022, 5.938, 6.088], [6.277, 7.185, 8.106], [7.14, 10.138, 11.069], [3.202, 4.806, 6.122], [3.911, 0.792, 6.792], [8.727, 9.536, 7.303], [6.298, 2.8, 9.872], [3.847, 7.892, 7.857], [0.765, 0.862, 11.468], [3.892, 2.138, 5.834], [4.679, 3.568, 7.846], [0.535, 7.675, 8.191], [0.061, 2.708, 6.382], [8.915, 8.38, 10.676], [7.195, 4.681, 5.884], [7.486, 8.92, 6.471], [1.434, 8.998, 8.435], [0.747, 5.16, 5.372], [9.264, 7.082, 15.203], [3.81, 9.864, 6.011], [0.188, 6.949, 9.571], [4.989, 9.839, 12.412], [6.7, 7.929, 12.571], [2.93, 9.045, 14.029], [7.202, 4.192, 7.422], [10.064, 4.243, 6.033], [6.929, 5.482, 11.682], [3.848, 5.498, 11.217], [5.148, 2.332, 8.774], [7.341, 6.294, 5.823], [0.371, 0.977, 8.638], [5.146, 2.668, 11.09], [1.859, 0.143, 10.441], [2.702, 7.331, 5.499], [9.688, 4.899, 7.484], [8.979, 2.593, 8.458], [5.714, 4.137, 5.406], [2.312, 5.599, 11.644], [4.5, 4.065, 11.544], [8.418, 4.823, 9.765], [9.943, 1.676, 7.506], [4.57, 6.513, 12.312], [5.21, 1.019, 7.787], [3.478, 1.106, 13.56], [9.909, 0.872, 22.786], [3.968, 5.904, 14.876], [9.767, 1.791, 14.539], [1.16, 3.266, 20.77], [2.912, 4.683, 21.252], [1.16, 2.02, 22.358], [8.166, 7.265, 22.362], [0.238, 5.791, 15.367], [6.412, 4.684, 21.251], [8.172, 8.699, 18.636], [7.184, 5.926, 16.669], [8.02, 5.605, 18.481], [6.891, 7.169, 18.954], [3.323, 7.884, 15.626], [5.483, 7.833, 15.31], [8.171, 8.514, 20.779], [4.485, 6.708, 17.287], [1.162, 5.793, 20.971], [9.913, 9.929, 21.264], [1.163, 8.515, 20.778], [2.558, 0.339, 17.431], [9.991, 9.585, 19.1], [9.916, 8.561, 22.741], [2.911, 8.563, 22.734], [8.161, 2.018, 22.356], [2.909, 3.316, 22.727], [6.423, 4.411, 19.078], [1.095, 3.753, 18.509], [9.91, 3.314, 22.732], [4.66, 0.545, 20.968], [9.558, 7.146, 18.325], [6.57, 5.89, 14.212], [6.374, 9.879, 19.03], [4.254, 9.39, 17.032], [4.739, 3.406, 18.547], [5.94, 0.109, 17.214], [4.663, 5.797, 20.963], [9.782, 4.529, 19.101], [6.409, 3.314, 22.722], [2.65, 7.1, 19.107], [2.909, 9.931, 21.261], [7.851, 0.932, 14.893], [2.916, 6.12, 22.78], [7.465, 2.809, 14.176], [8.163, 0.541, 20.972], [4.469, 1.494, 17.809], [1.046, 4.975, 16.983], [1.769, 8.704, 17.018], [2.911, 0.875, 22.783], [3.013, 4.249, 19.041], [1.159, 0.543, 20.973], [4.658, 3.271, 20.768], [6.411, 9.932, 21.26], [7.459, 9.075, 16.759], [6.413, 6.121, 22.779], [7.461, 1.259, 16.775], [8.167, 3.266, 20.77], [8.164, 5.794, 20.968], [7.564, 8.016, 14.987], [4.25, 8.101, 18.793], [4.66, 2.021, 22.352], [4.664, 7.267, 22.358], [9.912, 6.119, 22.784], [9.913, 4.68, 21.256], [1.494, 1.902, 17.992], [1.163, 7.266, 22.363], [2.882, 9.721, 19.169], [6.414, 8.563, 22.732], [5.086, 4.167, 16.692], [4.662, 8.519, 20.776], [6.409, 0.874, 22.781], [0.922, 8.083, 18.708], [0.891, 2.439, 11.504], [8.886, 3.737, 12.212], [2.201, 7.336, 12.873], [9.122, 4.313, 15.644], [5.426, 5.809, 15.927], [5.805, 0.523, 14.739], [2.025, 0.462, 15.552], [0.305, 4.5, 13.791], [1.734, 6.919, 14.779], [9.188, 3.411, 14.112], [0.91, 4.254, 11.933], [8.206, 9.656, 14.177]]}, "structure_after_r2SCAN": {"cell_angstrom": [10.5, 10.5, 28.0], "elements": "O O O Si O O Si O O Si Si Si O O Si Si O Si O Si O Si Si Si O O Si O Si O O O Si Si O O Si O O Si O O Si O O O O O O O O O O Si O Si Si O O Si O O O O O O O O Si O O O O O O O Hf Hf Hf Hf Hf Hf O Hf O Hf O O O O Hf O Hf O O O Hf O O Hf O O O O O O Hf Hf O O O O Hf Hf O O O O O O O O O O Hf O O O O O Hf Hf Hf Hf O Hf O Hf O O O O O Hf O O Mg O W O O O O W Mg O", "tags": "100100001000001110111101111100100010100001000010111100110001100001110101211222212111111212221122221122111111212121212111212221212211222212121221111111111111", "positions_angstrom": [[0.799, 0.448, 12.883], [1.394, 6.51, 7.471], [8.62, 4.161, 5.214], [10.169, 7.456, 11.041], [8.257, 10.079, 8.753], [5.277, 7.773, 5.685], [3.845, 8.242, 6.253], [9.301, 0.424, 6.652], [5.245, 8.342, 10.211], [4.896, 7.31, 8.964], [1.675, 0.043, 8.839], [8.517, 4.153, 8.342], [9.757, 8.275, 7.385], [2.667, 0.768, 7.802], [8.512, 9.933, 10.362], [4.787, 0.81, 13.268], [5.55, 1.919, 12.368], [6.628, 7.547, 6.539], [4.188, 6.002, 9.621], [2.032, 0.349, 13.877], [4.068, 2.018, 9.996], [5.884, 6.45, 12.637], [4.367, 3.67, 6.256], [5.889, 9.129, 11.485], [9.602, 0.443, 10.94], [9.563, 6.032, 11.699], [8.309, 5.056, 11.326], [0.799, 8.02, 11.946], [2.022, 5.938, 6.088], [6.277, 7.185, 8.106], [7.04, 10.137, 11.027], [3.202, 4.806, 6.122], [3.911, 0.792, 6.792], [8.727, 9.536, 7.303], [6.282, 2.8, 9.879], [3.847, 7.892, 7.857], [0.608, 0.989, 11.342], [3.892, 2.138, 5.834], [4.679, 3.568, 7.846], [0.535, 7.675, 8.191], [0.061, 2.708, 6.382], [8.88, 8.405, 10.765], [7.195, 4.681, 5.884], [7.486, 8.92, 6.471], [1.434, 8.998, 8.435], [0.747, 5.16, 5.372], [8.631, 7.346, 15.041], [3.81, 9.864, 6.011], [0.133, 6.975, 9.567], [4.846, 9.929, 12.406], [6.466, 7.999, 12.632], [2.62, 9.312, 14.029], [7.202, 4.192, 7.422], [10.064, 4.243, 6.033], [6.85, 5.654, 11.645], [3.706, 5.492, 11.1], [5.148, 2.332, 8.774], [7.341, 6.294, 5.823], [0.371, 0.977, 8.638], [5.098, 2.715, 11.065], [1.783, 0.193, 10.451], [2.702, 7.331, 5.499], [9.688, 4.899, 7.484], [8.979, 2.593, 8.458], [5.714, 4.137, 5.406], [2.188, 5.52, 11.578], [4.479, 4.134, 11.498], [8.351, 4.834, 9.758], [9.943, 1.676, 7.506], [4.369, 6.624, 12.108], [5.21, 1.019, 7.787], [3.26, 1.267, 13.332], [9.078, 1.298, 22.624], [3.354, 6.53, 14.562], [9.428, 1.946, 14.944], [0.329, 3.691, 20.608], [2.081, 5.108, 21.089], [0.328, 2.446, 22.196], [7.334, 7.69, 22.199], [-0.379, 6.062, 15.217], [5.581, 5.109, 21.088], [7.389, 9.19, 18.482], [6.468, 6.096, 16.589], [7.228, 6.046, 18.385], [6.006, 7.669, 18.696], [2.501, 8.266, 15.685], [5.194, 8.096, 15.328], [7.34, 8.94, 20.616], [3.742, 7.127, 17.061], [0.33, 6.219, 20.809], [9.081, 10.354, 21.102], [0.332, 8.94, 20.616], [1.779, 0.775, 17.301], [9.187, 10.045, 18.957], [9.084, 8.986, 22.578], [2.08, 8.988, 22.572], [7.33, 2.443, 22.194], [2.078, 3.741, 22.564], [5.569, 4.886, 18.951], [0.268, 4.144, 18.391], [9.079, 3.739, 22.569], [3.829, 0.97, 20.805], [8.72, 7.611, 18.218], [5.914, 5.826, 14.111], [5.518, 10.25, 18.815], [3.521, 9.757, 16.925], [3.914, 3.89, 18.363], [5.122, 0.68, 17.016], [3.832, 6.223, 20.801], [8.962, 4.956, 18.956], [5.578, 3.74, 22.56], [1.942, 7.625, 18.822], [2.078, 10.356, 21.098], [7.538, 1.081, 15.236], [2.085, 6.546, 22.617], [7.154, 2.783, 14.185], [7.332, 0.966, 20.81], [3.654, 1.959, 17.664], [0.285, 5.464, 16.941], [0.896, 9.288, 16.833], [2.08, 1.3, 22.62], [2.176, 4.672, 18.898], [0.328, 0.968, 20.811], [3.827, 3.696, 20.605], [5.579, 10.357, 21.097], [7.084, 9.746, 16.523], [5.582, 6.546, 22.616], [6.676, 1.79, 16.929], [7.336, 3.691, 20.608], [7.332, 6.219, 20.805], [7.108, 8.488, 14.809], [3.697, 8.505, 18.601], [3.828, 2.446, 22.19], [3.833, 7.692, 22.195], [9.08, 6.544, 22.621], [9.081, 5.106, 21.093], [0.639, 2.327, 17.767], [0.332, 7.691, 22.2], [2.073, 10.182, 19.015], [5.583, 8.988, 22.569], [4.206, 4.64, 16.51], [3.831, 8.945, 20.613], [5.577, 1.3, 22.618], [0.181, 8.542, 18.55], [0.708, 2.567, 11.327], [8.597, 3.764, 12.252], [2.192, 7.243, 12.944], [8.528, 4.587, 15.484], [4.798, 6.213, 15.686], [5.377, 0.717, 14.805], [1.732, 0.917, 15.364], [-0.007, 4.542, 13.868], [1.036, 7.307, 14.761], [8.841, 3.463, 14.162], [0.708, 4.32, 11.974], [7.737, 10.105, 13.984]]}, "run_times": ["melt and quench of 2 cells with the learned potential PET-MAD, 64 runs (156 atoms): 2,168 to 6,032 s each on 4 vCPUs (AMD EPYC, Intel Xeon).", "r²SCAN relaxation, 128 runs (156 atoms): 76 to 901 s each on 16 vCPUs (AMD EPYC, Intel Xeon).", "HSE06 single point, 4 runs (156 atoms): 387 to 695 s each on 16 vCPUs (AMD EPYC)."]}